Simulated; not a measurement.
{"formula": "K2Na2CeO4", "space_group": "C2/m", "property": "spin–orbit splittings at the band edges", "method": {"name": "r²SCAN with spin–orbit coupling", "program": "dft", "known_error": "In our tests on 11 semiconductors with no atom heavier than tellurium, r²SCAN's split-off energies were typically 5% under the measured ones (in Carrier and Wei, arXiv:cond-mat/0403409), while its gaps are usually too narrow, and its spin splittings have had only one test against measurement (Sakano et al., arXiv:1205.3005)."}, "notes": ["The bands, and so the gap, were made self-consistent with spin–orbit coupling, with no atom moved.", "The crystal has an inversion, which with time reversal keeps every level twofold, so no band's spins are split.", "Coordinates of k are in the reciprocal axes of the conventional cell.", "The remaining notes are on the crystal's structure and ground state.", "The gap in r²SCAN is typically 20 to 30% too narrow, by our tests."], "values": {"r²SCAN_gap_without_the_coupling_eV": 2.58, "r²SCAN_gap_with_the_coupling_eV": 2.52, "valence_top_at": "near k = (0.08, 0.3, −0.04)", "conduction_bottom_at": "zone-boundary point k = (0, 0, 0.5)", "valence_spin_splitting_meV": 0, "valence_spin_splitting_coefficient_α_eV_Å": 0, "conduction_spin_splitting_meV": 0, "conduction_spin_splitting_coefficient_α_eV_Å": 0}, "structure": {"cell": {"a": 12.542, "b": 3.656, "c": 8.759, "beta": 127.1}, "sites": [["K", "4i", 0.1822, 0, 0.7928], ["Na", "4i", 0.3536, 0, 0.6153], ["Ce", "2a", 0, 0, 0], ["O", "4i", 0.198, 0, 0.2833], ["O", "4i", 0.4375, 0, 0.0997]], "relaxed_in": "r²SCAN", "starting_structure": "a calculated one from the Alexandria database"}, "ground_state": {"method": "r²SCAN", "program": "dft", "energy_above_hull_meV_per_atom": 8, "magnetic_order": "none"}, "notes_on_the_results": {"notes": ["Without the coupling, neither edge is a threefold level that lies clear of the other bands, so no split-off energy is given."]}, "run_times": {"this_property": ["r²SCAN+SOC single point with band energies (9 atoms, 60 k-points, with a search for the band edges over many further k-points): 10 s on 16 vCPUs (AMD EPYC)."]}}